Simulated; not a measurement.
{"formula": "Mg3CoRh2Sn3", "space_group": "P-62m", "property": "magnetocrystalline anisotropy and orbital moments", "method": {"name": "r²SCAN with spin–orbit coupling, in the projected form, by second variation, summed by tetrahedra", "program": "dft", "known_error": "On 20 ferromagnetic metals in our tests, given their measured structures and orders, it had the measured easy direction for 16 and the anisotropy constant within a factor of two for 10, but another order can reverse its sign. r²SCAN has no unique form for spins that can tilt. On 60 random magnets with small cells, in the DFT code but with smearing, older PAW data and coarser k-meshes, the spin–orbit part in its multicollinear form, which we trust less, differed from the projected form's by a median of 21%, and had the other sign for 6. In the projected form, second variation came within 10% of self-consistent runs for 56 of the 58 of those that had both."}, "notes": ["The anisotropy is for 0 K, and includes the dipolar energy. We haven't tested the orbital moments against measurements.", "The remaining notes are on the crystal's structure and ground state.", "r²SCAN puts the magnetic metals Cr, Fe and Co too low in energy beside many of their compounds, so one that has been made can seem unstable, most of all where that element is among its competing phases.", "r²SCAN can give a metal moments that are too large, or that the real one lacks, and can choose the wrong order."], "caution": "The crystal's structure or ground state is in some doubt; see the notes after the results.", "structure": {"cell": {"a": 7.45, "c": 3.271}, "sites": [["Mg", "3f", 0.3886, 0, 0], ["Co", "1a", 0, 0, 0], ["Rh", "2d", "1/3", "2/3", 0.5], ["Sn", "3g", 0.7243, 0, 0.5]], "relaxed_in": "r²SCAN", "starting_structure": "a calculated one from the Alexandria database"}, "values": {"anisotropy_constant_MJ_per_m3": 0.32, "anisotropy_energy_meV_per_magnetic_atom": 0.31, "easy_axis": "c", "direction_is_clear_of_the_k_point_error": true, "spin_magnetisation_T": 0.06, "orbital_moments_μB": {"spins along c": {"Co": 0.071, "Rh": 0.005}, "spins along a": {"Co": 0.059, "Rh": 0.003}}}, "ground_state": {"method": "r²SCAN", "program": "dft", "energy_above_hull_meV_per_atom": 72, "magnetic_order": "ferromagnetic", "kind_of_order_is_decided_in_this_method": false}, "notes_on_the_results": {"notes": ["Spin–orbit coupling is added to the collinear state by second variation. In r²SCAN the spin moments within atomic spheres are Co 0.95 μB.", "The easy axis is c. Spins at right angles to it, along a, cost 0.310 meV per magnetic atom more, so K = 0.316 MJ/m³, to within about 0.056 from the k-points and how they are summed.", "In meV per magnetic atom, the energy along a less that along c is made of +0.273 from spin–orbit coupling in second variation with smearing, +0.033 from removing the smearing and +0.004 from the dipolar fields between the atoms (without a sample's shape). Half the change in each element's spin–orbit energy is Mg +0.004, Co +0.239, Rh +0.053, Sn −0.045. That splits what two elements cause together equally between them, and would add up to the first part if second order were exact.", "Orbital moments are means over a site's atoms, projected on orthogonalised (Löwdin) atomic orbitals, in second variation, and positive where parallel to the atom's spin.", "The anisotropy field 2|K|/M would be 12.8 T and the hardness 10.19, but no field, magnetic hardness or energy product is given as a value where μ₀M is under 0.2 T.", "The dipolar part is summed over the spin density of the run without spin–orbit coupling. It leaves out each atom's field on itself, taking an atom to be all the points that lie nearest to it.", "In its projected form, r²SCAN sees the spin density only along the direction that is being tested, so a tilt of the spins away from that direction has no exchange field.", "The finest k-mesh has 2,400 points. The directions' energies are summed on it by tetrahedra, which have no smearing but converge more slowly with the k-mesh. The density, the spin and orbital moments and the elements' shares have a Gaussian smearing of 0.1 eV. The PAW data and the cutoff, of 561 eV, are the defaults of the DFT code.", "The remaining notes are on the crystal's structure and ground state.", "The magnetic order is undecided, since the lowest states are too close to rank with confidence."]}, "run_times": {"this_property": ["r²SCAN single point (9 atoms, 300 k-points, spin-polarised): 60 s on 4 vCPUs (Intel Xeon).", "NumPy and SciPy, dipolar sum over the spin density: 11 s on 4 vCPUs (Intel Xeon).", "r²SCAN single point with force-theorem magnetic anisotropy, continued from the converged state (9 atoms, 300 k-points, 2,400-point k-mesh for the non-self-consistent bands, spin-polarised): 6.5 min on 4 vCPUs (Intel Xeon).", "Together these used 31 vCPU-minutes."]}}